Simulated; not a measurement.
{"formula": "Cs2NaRuCl6", "space_group": "P-3m1", "property": "effective masses", "method": {"name": "r²SCAN+rVV10 without spin–orbit coupling or phonons, as the bare bands' conductivity masses, averaged over each edge's carriers at 300 K", "program": "Our DFT code and BoltzTraP2 26.3.1"}, "notes": ["A carrier's mass is the harmonic mean over directions.", "The distance to the next band is the least at one k-point, among the states within 0.1 eV of the edge.", "The masses are averaged over magnetic domains.", "The moments are held in their order, which a real crystal may have lost at 300 K. Another order, even of nearly the same energy, can halve or double a heavy mass.", "Values are capped at 50 mₑ. A heavier mass is only rough, and the interpolation's noise can make it far too light.", "The remaining notes are on the crystal's structure and ground state.", "Without a U, the gap in r²SCAN+rVV10 of a compound with moments on an open d shell can be several times too narrow.", "r²SCAN+rVV10 can choose the wrong magnetic order, or give one to a crystal that really has none."], "caution": "Some of these results are doubtful; see the notes after them.", "structure": {"cell": {"a": 7.13, "c": 6.328}, "sites": [["Cs", "2d", "1/3", "2/3", 0.2553], ["Na", "1a", 0, 0, 0], ["Ru", "1b", 0, 0, 0.5], ["Cl", "6i", 0.1595, 0.8405, 0.714]], "relaxed_in": "r²SCAN+rVV10", "starting_structure": "a calculated one, made by putting other elements into a structure from the Materials Project or the Crystallography Open Database and relaxing it with the learned potential PET-OMat"}, "values": {"electron_mass_mₑ": 12, "electron_masses_by_direction_mₑ": {"in the ab plane": 7.8, "along c": "over 50"}, "electron_density_of_states_mass_mₑ": 11, "effective_density_of_conduction_states_at_300_K_per_cm3": 9.7e+20, "distance_to_the_next_conduction_band_of_its_spin_eV": 1.08, "hole_mass_mₑ": 8.0, "hole_masses_by_direction_mₑ": {"in the ab plane": 5.4, "along c": "over 50"}, "hole_density_of_states_mass_mₑ": 5.7, "effective_density_of_valence_states_at_300_K_per_cm3": 3.4e+20, "distance_to_the_next_valence_band_of_its_spin_eV": 0.03}, "ground_state": {"method": "r²SCAN+rVV10", "program": "our DFT code", "energy_above_hull_meV_per_atom": 5, "magnetic_order": "antiferromagnetic", "kind_of_order_is_decided_in_this_method": false}, "repeats": [{"of": "a calculation of effective masses", "report": ["Carrier masses, on the structure that our DFT code relaxed, by BoltzTraP2 on VASP's bands in r²SCAN+rVV10 without spin–orbit coupling, whose gap is 0.61 eV. They are averaged over the carriers in all of a band edge's valleys at 300 K, with one relaxation time, and over magnetic domains.", "Electrons: 7.87 mₑ in the ab plane and 8400 along c, with a harmonic mean of 11.8. Their density-of-states mass, with all bands and valleys, is 11.4 mₑ. At the edge's own wavevector, the next band of its spin lies 1.17 eV higher. Among the states within 0.1 eV of the edge, that vertical distance falls to about 1.08 eV.", "Holes: 5.45 mₑ in the ab plane and 210 along c, with a harmonic mean of 8.08. Their density-of-states mass, with all bands and valleys, is 5.76 mₑ. At the edge's own wavevector, the next band of its spin lies 0.18 eV lower. Among the states within 0.1 eV of the edge, that vertical distance falls to about 0.03 eV.", "A mass over 50 mₑ is only rough, and the interpolation's noise can make it far too light.", "The magnetic cell is twice as large as the crystal's primitive cell. That folds the bands, so the next band can be the same one, brought from another wavevector.", "Each run chooses its own uniform k-mesh, which here has 96 points, so part of any difference from another run may be the mesh's."], "run_times": {"this_calculation": ["BoltzTraP2, band interpolation and Boltzmann transport (20 atoms, 8 bands, 135 irreducible k-points): 3 s on 4 vCPUs (AMD EPYC)."]}}], "notes_on_the_results": {"notes": ["Electrons: 7.84 mₑ in the ab plane and 8500 along c, with a harmonic mean of 11.8. Their density-of-states mass, with all bands and valleys, is 11.4 mₑ. At the edge's own wavevector, the next band of its spin lies 1.18 eV higher. Among the states within 0.1 eV of the edge, that vertical distance falls to about 1.08 eV.", "Holes: 5.41 mₑ in the ab plane and 210 along c, with a harmonic mean of 8.01. Their density-of-states mass, with all bands and valleys, is 5.73 mₑ. At the edge's own wavevector, the next band of its spin lies 0.18 eV lower. Among the states within 0.1 eV of the edge, that vertical distance falls to about 0.03 eV.", "The gap of these bands, 0.60 eV, is well under HSE06's, 2.12, so their edges may be other states than the real ones, or have other shapes.", "The magnetic cell is twice as large as the crystal's primitive cell. That folds the bands, so the next band can be the same one, brought from another wavevector.", "The remaining notes are on the crystal's structure and ground state.", "The magnetic order is undecided, since the lowest states are too close to rank with confidence.", "A distortion to a lower symmetry strains the crystal by up to 0.4% and shifts atoms by up to 0.02 Å, which is averaged out in the structure that is given.", "The ground state leaves out spin–orbit coupling, which is strong on Ru, and can change or remove the moments, and with them the order and any gap."], "on_the_method": {"known_error": "We have no test on magnets or on bands as narrow as its electrons' and holes', whose masses depend strongly on the functional, and whose real carriers often hop as small polarons."}}, "run_times": {"this_property": ["Our DFT code, r²SCAN+rVV10 single point with band energies, 4 runs (20 atoms, 81 k-points, spin-polarised): from 47 s (bands at 32 k-points) to 2.6 min (bands at 320 k-points) on 16 vCPUs (Intel Xeon), summing to 6.6 min.", "BoltzTraP2, band interpolation and Boltzmann transport (20 atoms, 8 bands, 135 irreducible k-points): 3 s on 4 vCPUs (Intel Xeon).", "Together these used 1.8 vCPU-hours."]}}